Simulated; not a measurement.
{"formula": "Pd2HfAl", "space_group": "Fm-3m", "property": "the elastic constants, and the bulk, shear and Young's moduli, in a hybrid", "method": {"name": "small strains in a hybrid, starting from the crystal as relaxed in B3LYP", "program": "dft", "run_in": "B3LYP", "as_run": ["There are no elastic constants in B3LYP. A strained cell's energy doesn't fit a stress that is linear in the strain, as happens near an instability. That was in r²SCAN at B3LYP's lattice, where the cells are first relaxed, so none was run in B3LYP."], "in_general": "The crystal is strained slightly along each independent direction, in the hybrid that relaxed it and its own magnetic order. Each cell's atoms are relaxed on a coarse k-mesh, and r²SCAN's change of stress on a fine one corrects for that, except in a magnetic or correlated insulator, or where a strain nearly closes r²SCAN's gap. The moduli are Hill's means at 0 K. The DFT code relaxes the crystal and each strained cell's atoms, and gives the stresses. Our own scripts combine them and fit the constants."}, "values": {"bulk_modulus_in_GPa": null, "shear_modulus_in_GPa": null, "Young's_modulus_in_GPa": null}, "structure": {"cell": {"a": 6.466}, "sites": [["Pd", "8c", 0.25, 0.25, 0.25], ["Hf", "4a", 0, 0, 0], ["Al", "4b", 0.5, 0.5, 0.5]], "relaxed_in": "B3LYP", "starting_structure": "a calculated one from the Materials Project"}, "notes_on_the_results": {"notes": ["There are no elastic constants in B3LYP. A strained cell's energy doesn't fit a stress that is linear in the strain, as happens near an instability. That was in r²SCAN at B3LYP's lattice, where the cells are first relaxed, so none was run in B3LYP."]}, "run_times": {"this_calculation": ["r²SCAN relaxation in a fixed cell for the elastic constants (4 atoms, 16×16×16 k-mesh, 1 step): 14 s on 4 vCPUs (Intel Xeon).", "r²SCAN relaxation in a fixed cell for the elastic constants, 2 runs (4 atoms, 16×16×16 k-mesh): 49 s (6 steps) and 70 s (5 steps) on 16 vCPUs.", "Together these used 33 vCPU-minutes."]}}